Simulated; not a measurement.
{"formula": "PdAu2Sn2Sb2", "space_group": "C2/m", "property": "plasma frequency and Fermi velocity", "method": {"name": "r²SCAN", "program": "The DFT code and BoltzTraP2 26.3.1", "known_error": "In our tests on 28 metals, its plasma frequencies missed the measured ones by 13% in the median and were mostly too high, most of all in the magnets Fe and FeSn, at 1.7 and 2.6 times the measured."}, "notes": ["BoltzTraP2 interpolated the bands from 952 irreducible k-points. The sums over the Fermi surface are at 300 K, without spin–orbit coupling. The plasma frequency is Drude's, unscreened. All electrons are taken to have one mean free path λ, which isn't calculated. Correlations that make electrons heavier are left out."], "values": {"plasma_frequency_eV": 5.81, "rms_fermi_velocity_1e5_m_per_s": 8.46, "resistivity_times_mean_free_path_1e-16_ohm_m2": 13.1, "lowest_plasma_frequency_eV": 4.66, "highest_plasma_frequency_eV": 6.39, "resistivity_times_mean_free_path_along_best_axis_1e-16_ohm_m2": 11.1, "resistivity_times_mean_free_path_along_worst_axis_1e-16_ohm_m2": 19.0}, "structure": {"cell": {"a": 12.838, "b": 4.293, "c": 7.039, "beta": 122.92}, "sites": [["Pd", "2a", 0, 0, 0], ["Au", "4i", 0.2676, 0, 0.281], ["Sn", "4i", 0.3711, 0, 0.0234], ["Sb", "4i", 0.1036, 0, 0.4541]], "relaxed_in": "r²SCAN", "starting_structure": "a calculated one from the Alexandria database"}, "ground_state": {"method": "r²SCAN", "program": "dft", "energy_above_hull_meV_per_atom": 15, "magnetic_order": "none"}, "notes_on_the_results": {"notes": ["The plasma frequency is 6.39 eV along b, 6.23 at 13° from c and 4.66 at 13° from the normal to the bc plane, with a root mean square of 5.81. On their own k-mesh, these sums have 0.42 states per eV and atom at the Fermi level.", "The resistivity times λ is 11.1 × 10⁻¹⁶ Ω m² at 13° from c, 11.6 along b and 19.0 at 13° from the normal to the bc plane, with a harmonic mean of 13.1."]}, "run_times": {"this_property": ["r²SCAN single point with band energies, 5 runs (7 atoms, 288 k-points): from 11 s (bands at 144 k-points) to 26 s (bands at 952 k-points) on 16 vCPUs (AMD EPYC), summing to 87 s.", "BoltzTraP2, band interpolation and Boltzmann transport, 3 runs (7 atoms, 5 bands): from 10 s (144 irreducible k-points) to 12 s (952 irreducible k-points) on 4 vCPUs (Intel Xeon), summing to 34 s.", "Together these used 25 vCPU-minutes."]}}